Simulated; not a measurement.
{"series": "Films of MgNiBi (space group F-43m) with diffuse faces", "what_changes": "the face and the current's direction", "about": "These values are gathered from the members' own records, and the series may have further members that aren't given here. A pair of members is compared in the methods that have both. The methods disagree on it if two put it in opposite orders, each by more than any stated margin, and it's otherwise too close to tell if one is within that margin. Signs are counted likewise. A percentage is null where the mean size is within the margin. Agreement between methods doesn't show that they're right.", "quantities": [{"quantity": "the resistivity at 10 nm and 295 K, in µΩ cm", "methods_and_checks": ["Plane-wave PAW DFT, on perfect crystals, each at its functional's own 0 K lattice. Each film or square line is a flawless single crystal at 295 K, with the bulk's bands, and with walls that are assumed to scatter every electron diffusely. Grain boundaries, liners, surface states and confinement are left out, so the narrowest widths only show that model's limit. It's solved in the relaxation-time approximation, in which each state takes the transport time of the nearest patch of the Fermi surface in the bulk's full Boltzmann solution for scattering by phonons. A mean is over 192 evenly spread orientations, as for long grains in series. This model passed its lab check on elemental metals' films. With diffuse faces the main method differed from 16 measured rises in resistivity of thin single-crystal films, of 6 elemental metals and nearly all from one laboratory, by 39% on average (12 too low), where our limit for passing is 50%, and gave about half of the one magnet's. It differed from 12 less certain values by a factor of 1.5 on average. An earlier study of this model missed a stricter limit on more films. Lines are unchecked. No compound has a firm check. The indices count a conventional cell whose a, b and c are 6.20, 6.20 and 6.20 Å."], "members": [{"member": "(001), with the current along [110]", "r²SCAN": 15.6, "PBEsol": 15.3, "RPBE": 17.5, "r²SCAN with spin–orbit coupling": 16.6}, {"member": "(001), with the current at right angles to [110]", "r²SCAN": 15.6, "PBEsol": 15.3, "RPBE": 17.5, "r²SCAN with spin–orbit coupling": 16.6}, {"member": "(110), with the current along [1-10]", "r²SCAN": 14.5, "PBEsol": 14.3, "RPBE": 16.7, "r²SCAN with spin–orbit coupling": 18.9}, {"member": "(110), with the current at right angles to [1-10]", "r²SCAN": 14.7, "PBEsol": 14.5, "RPBE": 16.7, "r²SCAN with spin–orbit coupling": 16.2}, {"member": "(111), with the current along [10-1]", "r²SCAN": 15.9, "PBEsol": 15.7, "RPBE": 18.1, "r²SCAN with spin–orbit coupling": 19.5}, {"member": "(111), with the current at right angles to [10-1]", "r²SCAN": 15.9, "PBEsol": 15.7, "RPBE": 18.1, "r²SCAN with spin–orbit coupling": 19.5}], "agreement": {"margin": 0.2, "all methods": {"on_each_member's_sign": {"agree": 6, "disagree": 0}, "on_each_pair's_order": {"agree": 10, "disagree": 2, "too_close_to_tell": 3}}, "PBEsol against r²SCAN": {"on_each_member's_sign": {"agree": 6, "disagree": 0}, "on_each_pair's_order": {"agree": 12, "disagree": 0, "too_close_to_tell": 3}, "mean_difference": -0.233, "mean_absolute_difference_as_percent_of_the_mean_size": 1.5, "mean_absolute_difference_in_changes_between_members_as_percent_of_their_mean_size": 7.5}, "RPBE against r²SCAN": {"on_each_member's_sign": {"agree": 6, "disagree": 0}, "on_each_pair's_order": {"agree": 12, "disagree": 0, "too_close_to_tell": 3}, "mean_difference": 2.07, "mean_absolute_difference_as_percent_of_the_mean_size": 13.4, "mean_absolute_difference_in_changes_between_members_as_percent_of_their_mean_size": 24.5}, "r²SCAN with spin–orbit coupling against r²SCAN": {"on_each_member's_sign": {"agree": 6, "disagree": 0}, "on_each_pair's_order": {"agree": 10, "disagree": 2, "too_close_to_tell": 3}, "mean_difference": 2.52, "mean_absolute_difference_as_percent_of_the_mean_size": 16.4, "mean_absolute_difference_in_changes_between_members_as_percent_of_their_mean_size": 253.8}}}]}